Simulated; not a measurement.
{"formula": "Zr2Ir2Au", "space_group": "P4/mbm", "property": "Mössbauer parameters", "of": {"nucleus": "197Au"}, "method": {"name": "r²SCAN", "program": "dft", "known_error": "Those of linear gold(I) were 11 to 38% too small, and those of square-planar gold(III) up to 1.9 mm/s off, most of all where the measured one is near zero."}, "notes": ["Spin–orbit coupling is left out, which can move the gradients at and beside Ir and Au. In our tests it moved some heavy elements' by next to nothing, and Bi's in Bi₂Se₃ by over half."], "values": {"sites": {"Au": {"isomer_shift_mm_per_s": null, "quadrupole_splitting_mm_per_s": 2.98, "Vzz_1e21_V_per_m2": 28.1, "asymmetry": 0, "Vzz_axis": "along c (towards a neighbouring Au)"}}}, "structure": {"cell": {"a": 7.598, "c": 3.174}, "sites": [["Zr", "4g", 0.1632, 0.6632, 0], ["Ir", "4h", 0.3645, 0.8645, 0.5], ["Au", "2b", 0, 0, 0.5]], "relaxed_in": "r²SCAN", "starting_structure": "a calculated one from the Alexandria database"}, "ground_state": {"method": "r²SCAN", "program": "dft", "energy_above_hull_meV_per_atom": 62, "magnetic_order": "none"}, "notes_on_the_results": {"notes": ["The parameters are for atoms at rest. Velocities are for the γ ray of 77.3 keV. The splitting has the sign of eQVzz, for the ground level's tabulated quadrupole moment Q of +547 mb (Stone, IAEA, INDC(NDS)-0833, 2021).", "At Au the isomer shift comes out as +2.22 mm/s.", "By Löwdin's projections in the DFT code, Au's d orbitals hold 9.65 electrons, and dxy + dx²−y² − (dxz + dyz)/2 − dz² is −0.07, with z along the axis of Vzz. These counts move charge from anions to cations, so they compare only between sites with like neighbours, and to about 0.03 electron. A positive imbalance makes Vzz more positive, but uneven p orbitals, which aren't counted, often outweigh it.", "The isomer shift is against a source in Pt, from the density at the nucleus by a straight line that is fitted to the measured shifts of 12 sites. It misses those by nearly a fifth of their range, so the shift isn't given as a value."]}, "run_times": {"this_property": ["r²SCAN single point with electric field gradients (10 atoms, 2,160 k-points): 1.9 min on 4 vCPUs (Intel Xeon).", "r²SCAN single point with electric field gradients on a coarser k-mesh as a check (10 atoms, 1,000 k-points): 87 s on 4 vCPUs (Intel Xeon).", "r²SCAN single point (10 atoms, 500 k-points): 25 s on 4 vCPUs (AMD EPYC).", "Together these used 15 vCPU-minutes."]}}